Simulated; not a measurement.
{"formula": "SrCrIrO6", "space_group": "P312", "property": "relaxed structure and formation energy", "method": {"name": "r²SCAN", "program": "dft", "known_error": "On oxides and halides in our tests, it missed measured formation enthalpies by 0.07 eV per atom and volumes by 1% on average. Its competing phases and elements may have used any of our builds. Put on one zero, their energies agreed within 0.13 meV per atom in nine of ten, but about one magnetic run in fifty ended in another state."}, "notes": ["A learned potential took the relaxation's first steps, and DFT finished it. No distortion of lower symmetry was looked for, except any that an order of spins or orbitals brings, so the crystal may be unstable against one.", "The values with spin–orbit coupling rest on a further run, with no atom moved and the spins started along c. All the others leave it out.", "The hull is built from a list of measured and predicted phases of these elements, in the same method. Most of those were relaxed by a learned potential and then loosely by DFT, which in a few left the potential's cell as it was.", "In our tests the cohesive energies of 22 transition metals missed by 0.4 eV per atom on average, and a compound carries its elements' errors in proportion.", "Our list of phases has no other structure of this formula, so none was compared.", "Its gap is called direct or indirect in the zone of the magnetic cell, which is 4 times as large as the crystal's primitive cell and folds its bands.", "The magnetic orders were compared without spin–orbit coupling, which is strong on Ir, and can change which is lowest.", "r²SCAN can choose the wrong magnetic order, or give one to a crystal that really has none."], "caution": "Some of these results are doubtful; see the notes after them.", "values": {"formation_energy_eV_per_atom": -1.825, "energy_above_hull_meV_per_atom": 193, "cohesive_energy_eV_per_atom": 5.1, "band_gap_eV": 0.27, "gap_is_direct": false, "least_direct_gap_eV": 0.34, "density_g_per_cm3": 5.9, "volume_Å3_per_atom": 13.39, "magnetic_order": "antiferromagnetic", "kind_of_order_is_decided_in_this_method": true, "net_moment_μB_per_formula_unit": 0.0, "formation_energy_with_spin_orbit_eV_per_atom": -1.835, "band_gap_with_spin_orbit_eV": 0.24, "dimensions_of_bonding": 3, "is_polar": false, "nearest_neighbours_Å": {"Cr–O": 1.89, "Ir–O": 1.93, "Sr–O": 2.52}, "neighbours": {"Sr": "6 O at 2.52 Å [SrO₆ octahedron, angles 83 to 97°]", "Cr": "6 O at 1.89 Å [CrO₆ octahedron, angles 80 to 97°]", "Ir": "6 O at 1.93 Å [IrO₆ octahedron, angles 78 to 97°]", "O": "1 Cr at 1.89 Å, 1 Ir at 1.93 Å (Cr–O–Ir 101°) and 1 Sr at 2.52 Å"}, "shortest_distances_of_other_pairs_Å": {"Cr–Ir": 2.95, "Sr–Cr": 3.98, "Sr–Ir": 3.98}, "lowest_mixture_of_other_formulas": [{"formula": "SrCrO4", "space_group": "P2_1/c", "share_of_atoms": 0.667, "formation_energy_eV_per_atom": -2.553, "structure_is_from": "the Materials Project"}, {"formula": "IrO2", "space_group": "P4_2/mnm", "share_of_atoms": 0.333, "formation_energy_eV_per_atom": -0.949, "structure_is_from": "the Materials Project"}], "energy_above_that_mixture_meV_per_atom": 193}, "structure": {"cell": {"a": 5.106, "c": 5.336}, "sites": [["Sr", "1a", 0, 0, 0], ["Cr", "1d", "1/3", "2/3", 0.5], ["Ir", "1f", "2/3", "1/3", 0.5], ["O", "6l", 0.3767, -0.005, 0.6964]], "relaxed_in": "r²SCAN", "before_relaxation": {"source": "a calculated one from the Alexandria database", "space_group": "P312", "cell": {"a": 5.218, "c": 5.363}, "sites": [["Sr", "1a", 0, 0, 0], ["Cr", "1d", "1/3", "2/3", 0.5], ["Ir", "1f", "2/3", "1/3", 0.5], ["O", "6l", 0.381, 0.0068, 0.6992]]}}, "notes_on_the_results": {"notes": ["Through its 6 O, Sr shares corners with 6 Cr and 6 Ir. Through its 6 O, Cr shares edges with 3 Ir, and corners with 6 Sr. Through its 6 O, Ir shares edges with 3 Cr, and corners with 6 Sr.", "The formation energy is relative to fcc Sr (ferromagnetic in r²SCAN, unlike the real metal; the moments lower that metal by about 8 meV per Sr atom), antiferromagnetic bcc Cr, fcc Ir and O₂ molecules.", "In its magnetic order, a distortion strains the crystal by up to 1.3% and shifts atoms by up to 0.05 Å, which is averaged out in the structure that is given. Before that averaging, Cr has 6 O at 1.85 to 1.94 Å; Ir has 6 O at 1.91 to 1.95 Å.", "Spin–orbit coupling changes the gap by at most a third, and on average narrows the direct gaps by under a third of the least one, so the bands are taken not to be inverted by it. Its band edges weren't searched for again with spin–orbit coupling, so its gap with that may be too wide.", "Without a U, the gap in r²SCAN of a compound with moments on an open d shell can be several times too narrow."]}, "run_times": {"relaxation_and_ground_state": ["The learned potential PET-OMat, first guess at the structure, which DFT may not use (9 atoms): 10 s on 4 vCPUs (Intel Xeon).", "r²SCAN single point, 6 runs: from 10 s (9 atoms, 7×7×7 k-mesh, light settings) to 23 s (18 atoms, 108 k-points, spin-polarised, light settings) on 4 vCPUs (AMD EPYC), summing to 94 s.", "r²SCAN single point, 12 runs (spin-polarised): from 8 s (18 atoms, 108 k-points, light settings) to 1.7 min (36 atoms, 300 k-points) on 16 vCPUs (AMD EPYC), summing to 5.8 min.", "r²SCAN relaxation, 6 runs: from 10 s (9 atoms, 448 k-points, 6 steps) to 1.9 min (36 atoms, 96 k-points, spin-polarised, 11 steps) on 16 vCPUs (AMD EPYC), summing to 4.0 min.", "r²SCAN single point, 4 runs (9 atoms, spin-polarised, light settings): from 38 s (324 k-points) to 50 s (384 k-points) on 4 vCPUs (AMD EPYC), summing to 2.9 min.", "r²SCAN single point, 2 runs (spin-polarised): 35 s (9 atoms, 10×10×10 k-mesh) and 4.7 min (36 atoms, 96 k-points, light settings) on 16 vCPUs (AMD EPYC).", "r²SCAN single point with band energies, 4 runs (36 atoms, spin-polarised): from 28 s (30 k-points, bands at 11 k-points) to 3.0 min (300 k-points, bands at 91 k-points) on 16 vCPUs (AMD EPYC), summing to 7.8 min.", "r²SCAN+SOC single point with band energies (36 atoms, 30 k-points, bands at 11 k-points): 62 s on 16 vCPUs (AMD EPYC).", "Together these used 6.7 vCPU-hours."]}}